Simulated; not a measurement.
{"formula": "Sr6CaZr(BO3)6", "space_group": "R-3", "property": "Seebeck coefficient against doping and temperature", "of": {"carriers": "electrons"}, "method": {"name": "Boltzmann equation at a constant relaxation time, on HSE06's bands with spin–orbit coupling, as our own script fitted them to its levels and r²SCAN's", "program": "The DFT code and BoltzTraP2 26.3.1", "known_error": "In our only tests with gaps over 1 eV in r²SCAN, on three oxides and TiCoSb, whose gaps reach 2.2 eV, it fell short of all 14 measured coefficients, typically by a third."}, "notes": ["BoltzTraP2 interpolated the bands from 48 k-points that symmetry leaves distinct, and misses further points near the edges by about 2 meV.", "Each mass is that of one parabolic band with as many electrons and the same conductivity or Seebeck coefficient.", "The values without an axis are for grains of all orientations side by side.", "While one sign of carrier conducts, the coefficient depends on how the relaxation time changes with energy, and not on its length. The second set of values has scattering in proportion to the density of states, which in doped crystals missed measurements by more, nearly always falling short, and sometimes had the wrong sign.", "The highest power factor is sought among the dopings of 10¹⁷ to 10²¹ per cm³ that give the coefficient the carriers' own sign, and leave the Fermi level within 0.5 eV of the gap.", "Doping only moves the Fermi level in the static crystal's bands, which is crude at 10²¹ per cm³. Phonon drag and polarons are left out, and whether the crystal can be so doped or so heated isn't calculated.", "The remaining notes are on the crystal's structure and ground state.", "The gap in r²SCAN is typically 20 to 30% too narrow, by our tests."], "caution": "Some of these results are doubtful; see the notes after them.", "structure": {"cell": {"a": 12.298, "c": 9.349}, "sites": [["Sr", "18f", 0.0365, 0.4664, 0.3133], ["Ca", "3a", 0, 0, 0], ["Zr", "3b", 0, 0, 0.5], ["B", "18f", 0.0598, 0.1968, 0.2371], ["O", "18f", 0.006, 0.264, 0.1906], ["O", "18f", 0.0353, 0.8673, 0.1531], ["O", "18f", 0.0449, 0.1601, 0.3819]], "relaxed_in": "r²SCAN", "starting_structure": "a calculated one from the Materials Cloud three-dimensional crystals database, as copied in the data set Massive Atomic Diversity"}, "values": {"net_doping_per_cm3": [1e+18, 1e+19, 1e+20, 1e+21], "seebeck_coefficient_microvolt_per_K": {"300 K": [-707, -509, -316, -139], "600 K": [-782, -584, -385, -186], "900 K": [-802, -603, -404, -203]}, "seebeck_coefficient_with_scattering_by_density_of_states_microvolt_per_K": {"300 K": [-583, -385, -192, -31], "600 K": [-712, -513, -316, -124], "900 K": [-758, -560, -362, -164]}, "seebeck_coefficient_by_axis_microvolt_per_K": {"a": {"300 K": [-704, -506, -312, -137], "600 K": [-781, -583, -384, -186], "900 K": [-802, -603, -404, -203]}, "c": {"300 K": [-716, -518, -323, -143], "600 K": [-784, -585, -387, -187], "900 K": [-802, -603, -404, -202]}}, "conductivity_over_relaxation_time_1e18_per_ohm_m_s": {"300 K": [0.0025, 0.024, 0.23, 1.7], "600 K": [0.00095, 0.0095, 0.094, 0.81], "900 K": [0.00059, 0.0059, 0.058, 0.52]}, "conductivity_over_relaxation_time_by_axis_1e18_per_ohm_m_s": {"a": {"300 K": [0.0026, 0.026, 0.25, 1.7], "600 K": [0.001, 0.01, 0.099, 0.85], "900 K": [0.00062, 0.0062, 0.061, 0.55]}, "c": {"300 K": [0.0021, 0.021, 0.2, 1.5], "600 K": [0.00085, 0.0085, 0.084, 0.73], "900 K": [0.00053, 0.0053, 0.052, 0.47]}}, "fermi_level_above_the_conduction_band_bottom_eV": {"300 K": [-0.15, -0.09, -0.03, 0.04], "600 K": [-0.39, -0.27, -0.15, -0.02], "900 K": [-0.63, -0.45, -0.27, -0.09]}, "conductivity_mass_in_electron_masses": {"300 K": [11, 12, 12, 17], "600 K": [30, 30, 30, 35], "900 K": [48, 48, 49, 54]}, "seebeck_mass_in_electron_masses": {"300 K": [5.2, 5.2, 5.3, 5.5], "600 K": [4.7, 4.7, 4.6, 4.3], "900 K": [3.6, 3.6, 3.6, 3.3]}, "highest_power_factor_over_relaxation_time_1e10_W_per_m_K2_s": {"300 K": 3.5, "600 K": 2.8, "900 K": 2.1}, "doping_at_that_power_factor_per_cm3": {"300 K": 6e+20, "600 K": 9e+20, "900 K": 1e+21}, "seebeck_coefficient_at_that_power_factor_microvolt_per_K": {"300 K": -181, "600 K": -200, "900 K": -206}, "gap_of_these_bands_eV": 6.07}, "ground_state": {"method": "r²SCAN", "program": "dft", "energy_above_hull_meV_per_atom": 0, "magnetic_order": "none"}, "notes_on_the_results": {"notes": ["The electrons are so heavy that they may hop rather than move in bands, which the calculation assumes.", "The bands are r²SCAN's, corrected by a fit to HSE06's own levels at 36 k-points. Near the edges the fit misses a point that is left out of it by about 6 meV, on average.", "The bands have a gap of 6.07 eV, against a gap of 4.86 eV in r²SCAN with spin–orbit coupling.", "Within 0.3 eV of their bottom, the conduction bands have minima at Γ (one valley), at Γ (one valley, 0.04 eV higher) and at Γ (one valley, 0.09 eV higher)."]}, "run_times": {"this_property": ["r²SCAN+SOC single point with band energies, 4 runs (32 atoms, 3×3×3 k-mesh): from 17 s (bands at 6 k-points) to 67 s (bands at 62 k-points) on 16 vCPUs (AMD EPYC), summing to 2.2 min.", "Gaussian-process model of a hybrid's correction to the bands, 3 runs: 2 s each on 4 vCPUs (AMD EPYC), summing to 6 s.", "HSE06+SOC single point with band energies, 5 runs (32 atoms, 3×3×3 k-mesh, bands at 6 k-points, light settings): 3.9 to 5.2 min each on 16 vCPUs (AMD EPYC), summing to 23 min.", "BoltzTraP2, band interpolation and Boltzmann transport (32 atoms, 21 bands, 48 irreducible k-points): 7 s on 4 vCPUs (AMD EPYC).", "BoltzTraP2, band interpolation and search for valleys (32 atoms, 21 bands, 48 irreducible k-points): 3 s on 4 vCPUs (AMD EPYC).", "Together these used 6.7 vCPU-hours."]}}